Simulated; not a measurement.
{"formula": "RbNbO3", "space_group": "Amm2", "property": "band gap under pressure", "method": {"name": "r²SCAN, from cells of slightly less and more volume with the shape and atoms relaxed, at 0 K", "program": "dft", "known_error": "In our tests of r²SCAN on nine mostly stiff crystals without moments, the gap's dE/d ln V was on average 1.0 eV from the measured one and its dE/dP 7 meV per GPa, though a soft crystal's error per GPa can be many times that."}, "notes": ["The remaining notes are on the crystal's structure and ground state.", "The measured crystal that matches it was made under high pressure, and may be only metastable at normal pressure.", "A real form can lie above another if it is made at high pressure or temperature. DFT can also misrank two forms, as r²SCAN puts rutile above anatase, and hcp Co above bcc.", "The gap in r²SCAN is typically 20 to 30% too narrow, by our tests."], "caution": "The crystal's structure or ground state is in some doubt; see the notes after the results.", "values": {"gap_slope_with_pressure_meV_per_GPa": -83.2, "gap_slope_with_log_volume_eV": 6.54, "least_direct_gap_slope_with_log_volume_eV": 6.99, "hydrostatic_bulk_modulus_GPa": 78.6}, "structure": {"cell": {"a": 3.981, "b": 5.865, "c": 5.907}, "sites": [["Rb", "2a", 0, 0, 0], ["Nb", "2b", 0.5, 0, 0.4781], ["O", "2a", 0, 0, 0.5239], ["O", "4e", 0.5, 0.2395, 0.2741]], "relaxed_in": "r²SCAN", "starting_structure": "a measured one from the Crystallography Open Database"}, "ground_state": {"method": "r²SCAN", "program": "dft", "energy_above_hull_meV_per_atom": 28, "band_gap_eV": 2.81, "magnetic_order": "none"}, "notes_on_the_results": {"notes": ["With 2% less and more volume (steps of 0.02 in ln V), and the shape and atoms relaxed, the pressure changes by +1.77 and −1.37 GPa, which is a bulk modulus of 78.6 GPa. Each 1% of volume changes a by −0.02%, b by 0.48% and c by 0.55%.", "The r²SCAN gap changes by −132 meV when squeezed and by +130 meV when stretched, so dE/d ln V is 6.54 eV and dE/dP is −83.2 meV per GPa.", "The least direct gap changes by −151 meV when squeezed and by +129 meV when stretched, so its dE/d ln V is 6.99 eV and its dE/dP is −88.9 meV per GPa.", "The remaining notes are on the crystal's structure and ground state.", "The crystal lies 28 meV per atom above another structure of this formula, a measured one (COD 1530739) in space group P-1."]}, "run_times": {"this_property": ["r²SCAN relaxation in a fixed cell, 8 runs (5 atoms, 600 k-points): from 10 s (1 step) to 22 s (5 steps) on 4 vCPUs (AMD EPYC), summing to 2.1 min.", "r²SCAN single point with band energies, 3 runs (5 atoms, 128 k-points, bands at 76 k-points): 7 to 8 s each on 4 vCPUs (AMD EPYC), summing to 23 s.", "Together these used 10 vCPU-minutes."]}}